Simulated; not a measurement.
{"formula": "MgIr2Ge", "space_group": "Fm-3m", "property": "orbital make-up of the electronic states", "method": {"name": "r²SCAN, with Löwdin's projections of the states", "program": "our DFT code", "known_error": "In our tests on 61 crystals, our DFT code and VASP agreed within 0.05 eV on a centre and 1 point on a share nine times in ten, but another choice of orbitals often changes a share by 10 to 60% of itself, and typically moves a centre by 0.1 eV, or by 0.3 for an early metal's d and 0.7 for a metal's p."}, "notes": ["Our DFT code projects the states on free atoms' orbitals, made orthogonal by Löwdin's method, and our own script averages over energy, so counts and shares are approximate.", "A shell's centre is the mean energy of the middle 80% of its filled states, over all its element's atoms, and its marks are the means around their 10% and 90% points. Its count includes its share of the bonds, so a formally empty shell has one too.", "Energies are from the Fermi level, and states are counted down to −12 eV, or −17 for Ge 4s and Ge 4p. A shell may have gaps between its marks, so its centre is a mean and needn't be a level. Weight in a distant band can pull a mark far out, and the centre too.", "Densities of states are of both spins, and are converged to about 5%, except beside narrow peaks and in dips. Those at the Fermi level are averaged over about 0.1 eV, so beside a steep edge they take in its tail.", "The rest of the states lies in shells that aren't named, such as most elements' outer s, or in no orbital, as between the atoms. Most metals' empty p shells aren't projected on, so their neighbours' counts and shares take in part of that weight.", "These states are calculated without spin–orbit coupling, which would split Ir 5d."], "values": {"filled_shells": {"Ir 5d": {"electrons_per_atom": 8.3, "centre_eV": -3.73, "lower_mark_eV": -6.3, "upper_mark_eV": -1.9}, "Ge 4s": {"electrons_per_atom": 1.4, "centre_eV": -10.8, "lower_mark_eV": -12.2, "upper_mark_eV": -4.3}, "Ge 4p": {"electrons_per_atom": 3.0, "centre_eV": -5.84, "lower_mark_eV": -8.0, "upper_mark_eV": -2.5}}, "states_at_the_fermi_level_per_eV_per_atom": 0.26, "mean_states_per_eV_per_atom_in_ranges_from_the_fermi_level": {"−1.5 to 0 eV": 0.17, "−0.3 to 0 eV": 0.18, "0 to 0.3 eV": 0.59, "0 to 1.5 eV": 0.55}, "shares_at_the_fermi_level_percent": {"Ir 5d": 62, "Ge 4s": 16, "Ge 4p": 9, "the rest": 13}, "states_at_the_fermi_level_per_eV_per_atom_of_its_element": {"Ir 5d": 0.32, "Ge 4s": 0.17, "Ge 4p": 0.09}}, "structure": {"cell": {"a": 6.087}, "sites": [["Mg", "4a", 0, 0, 0], ["Ir", "8c", 0.25, 0.25, 0.25], ["Ge", "4b", 0.5, 0.5, 0.5]], "relaxed_in": "r²SCAN", "starting_structure": "a calculated one from the Open Quantum Materials Database"}, "ground_state": {"method": "r²SCAN", "program": "our DFT code", "energy_above_hull_meV_per_atom": 80, "magnetic_order": "none"}, "notes_on_the_results": {"notes": ["Within 1.5 eV of the Fermi level the density of states, per eV and atom and averaged over about 0.1 eV, is highest (1.05) at +0.30 eV. It stays above half of that from +0.18 to +0.83 eV. Within 1.5 eV of the Fermi level it is lowest (0.12) at −0.35 eV.", "The remaining notes are on the crystal's structure and ground state.", "Spin–orbit coupling takes the ground state's density of states at the Fermi level from 0.26 to 0.32 per eV per atom."]}, "run_times": {"this_property": ["Our DFT code, r²SCAN single point with density of states (4 atoms, 10×10×10 k-mesh, 19×19×19 k-mesh for the density of states): 16 s on 4 vCPUs (Intel Xeon)."]}}